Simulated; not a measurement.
{"material": "amorphous Ga₂₉Sn₂₈In₂₂Zn₂₁ oxide", "family": "amorphous oxide semiconductors", "design": {"base": "Zn", "second": "Sn", "second_percent": 28, "third": "Ga", "third_percent": 29, "fourth": "In", "fourth_percent": 22}, "nominal_atomic_percent": {"Ga": 11.44, "In": 8.68, "O": 60.55, "Sn": 11.05, "Zn": 8.28}, "method": "One cell of this glass, which learned potentials quenched from the melt and DFT then relaxed. One cell's values scatter about the glass's. Springs kept the hot anions from pairing. So fast a quench leaves more disorder than a real glass has, and the composition may really crystallise or unmix. VASP then calculated the cells in r²SCAN+rVV10 at one k-point, without spin. A cell counts as relaxed if no force is over 0.15 eV/Å. A learned potential proposes how the ions follow a strain or a field, and directions in which it slides are pinned. That can leave one cell's modulus a fifth too high. The moduli are Voigt's averages, an upper bound. Neighbours are counted within 1.32 times the cation's usual distance to its three nearest anions, and their means are over the cations. The mean bond length averages each kind of bond's median. The formation energy is from the elements' crystals and molecules, whose runs had their own cutoff and k-meshes, with no correction. The electrons' responses are plain r²SCAN's. ε∞ is from our DFT code, by perturbation theory on a 3×3×3 mesh, with the cells as VASP had relaxed them. The ions' part of κ is VASP's, with Born charges from a finite field at one k-point. The spectrum is VASP's, of independent electrons on a 3×3×3 mesh, with the empty bands raised by HSE06's shift. Tauc's line is fitted where α is 30,000 to 200,000 per cm, and no gap is given where it ends well below the cells' lowest transitions. The index is at 633 nm, from our DFT code's ε∞, with that spectrum's dispersion.", "check_against_measurements": {"summary": "Against measurements on dense films and bulk glasses of oxides and oxynitrides, this method's mean error, and its root-mean-square error in a change, were: density 1% low and 5% (45 cases); Young's modulus 18% low and 21% (29 cases); index 1% high and 3% (34 cases); dielectric constant κ 3% low and 37% (76 cases); Tauc gap 13% low and 23% (31 cases, and 1 with no value). Over amorphous materials of all sorts, they were 1% high and 2% for 50 bond lengths, and 1% high and 13% for 53 coordination numbers. No formation energy or thermal conductivity was compared. Those cases had ε∞ from VASP's finite field at one k-point, so the index and κ with our DFT code's ε∞ haven't been compared with measurements.", "properties": {"density": {"bar": "met", "least_change_taken_as_resolved": "12%"}, "Young's modulus": {"bar": "missed, with an error in a change of 21% (23% among films), against a bar of 11% and 64% for predicting no change", "least_change_taken_as_resolved": "26%"}, "refractive index": {"bar": "missed, with an error in a change of 4.1% among films, against a bar of 3.5% and 19% for predicting no change", "least_change_taken_as_resolved": "7%"}, "dielectric constant κ": {"bar": "missed, with an error in a change of 37% (45% among films), against a bar of 15% and 90% for predicting no change", "least_change_taken_as_resolved": "57%"}, "mean bond length": {"bar": "missed, with an error in a change of 2.7% among films, against a bar of 2% and 22% for predicting no change", "least_change_taken_as_resolved": "4%"}, "mean coordination number": {"bar": "missed, with an error in a change of 13% (15% among films), against a bar of 10% and 69% for predicting no change", "least_change_taken_as_resolved": "17%"}}}, "atoms_in_the_cell": {"Ga": 11, "In": 9, "O": 60, "Sn": 11, "Zn": 8}, "density_g_per_cm3": 6.188, "youngs_modulus_gpa": 132.058, "mean_coordination": 5.103, "mean_bond_length_angstrom": 2.029, "formation_energy_ev_per_atom": -1.825, "static_dielectric_constant": 13.059, "refractive_index": 2.066, "bulk_modulus_gpa": 119.432, "shear_modulus_gpa": 50.185, "electronic_dielectric_constant": 4.086, "hse06_gap_between_levels_at_gamma_ev": 2.42, "failures": [], "structure_from_the_learned_potential": {"cubic_cell_side_angstrom": 10.732, "positions_angstrom": {"Ga": [[0.545, 9.951, 6.5], [10.473, 7.241, 8.118], [5.405, 8.014, 10.643], [2.634, 8.414, 4.329], [3.684, 6.057, 9.469], [0.314, 10.522, 3.735], [8.438, 6.316, 0.187], [3.545, 2.674, 4.053], [1.664, 4.978, 7.16], [8.712, 1.452, 10.429], [0.688, 2.164, 5.645]], "In": [[4.829, 8.756, 7.099], [7.769, 9.261, 1.897], [5.737, 1.941, 1.752], [0.883, 2.282, 2.084], [6.817, 6.296, 7.826], [1.067, 2.063, 8.942], [7.969, 9.314, 8.935], [0.034, 10.198, 0.613], [6.84, 3.851, 4.77]], "O": [[9.887, 9.661, 2.493], [7.374, 2.566, 6.319], [8.115, 5.07, 6.382], [4.688, 1.87, 10.702], [9.136, 7.177, 4.622], [1.525, 3.203, 0.106], [7.159, 9.175, 4.049], [10.36, 3.733, 8.937], [0.222, 4.669, 3.73], [4.756, 3.737, 4.892], [7.378, 2.596, 0.406], [6.075, 5.869, 3.966], [9.554, 4.847, 0.812], [6.079, 7.8, 1.711], [3.674, 6.16, 3.268], [1.439, 0.22, 2.112], [5.122, 5.258, 6.989], [7.214, 7.539, 9.906], [2.43, 5.211, 5.499], [1.305, 7.404, 3.557], [4.206, 6.634, 0.413], [8.819, 7.868, 7.592], [2.432, 3.452, 2.811], [0.733, 8.776, 7.879], [4.81, 7.397, 8.766], [4.801, 1.721, 7.775], [2.523, 1.975, 5.384], [10.222, 3.466, 6.204], [1.503, 8.84, 0.199], [10.363, 0.823, 9.843], [7.158, 2.605, 3.124], [9.971, 9.718, 5.223], [6.544, 7.819, 6.434], [4.353, 9.552, 10.726], [0.141, 6.003, 6.81], [4.822, 3.951, 1.606], [5.27, 10.617, 5.776], [0.064, 1.59, 4.018], [1.922, 5.872, 8.888], [8.007, 1.822, 8.667], [3.786, 9.194, 3.11], [0.64, 0.958, 7.064], [6.023, 10.237, 8.622], [8.436, 10.208, 0.038], [2.279, 3.357, 7.739], [1.733, 9.908, 4.997], [8.068, 10.303, 7.015], [10.05, 6.618, 9.792], [1.584, 5.797, 1.093], [7.574, 4.761, 8.997], [4.452, 4.368, 9.531], [9.665, 2.08, 1.411], [7.058, 5.244, 1.077], [6.292, 10.664, 2.033], [8.788, 7.362, 1.769], [4.441, 1.272, 3.307], [8.453, 4.751, 3.659], [2.355, 0.63, 9.746], [3.767, 7.718, 5.603], [3.369, 10.03, 7.798]], "Sn": [[4.318, 0.404, 9.451], [5.378, 10.236, 3.757], [6.652, 0.969, 7.234], [1.836, 5.462, 3.012], [4.339, 5.77, 5.211], [9.791, 5.272, 5.202], [5.254, 5.881, 1.99], [8.255, 8.728, 5.714], [8.422, 3.62, 1.924], [0.498, 4.997, 10.387], [8.692, 3.534, 7.729]], "Zn": [[3.437, 0.732, 6.448], [10.306, 7.754, 2.925], [6.256, 3.997, 10.279], [4.258, 3.606, 7.689], [3.445, 3.404, 0.312], [1.987, 9.456, 9.189], [7.726, 6.629, 3.306], [2.91, 9.578, 1.374]]}}, "structure_relaxed_by_dft": {"cubic_cell_side_angstrom": 10.719, "positions_angstrom": {"Ga": [[0.566, 9.932, 6.499], [10.47, 7.225, 8.104], [5.397, 8.012, 10.632], [2.64, 8.394, 4.327], [3.663, 6.06, 9.469], [0.315, 10.507, 3.733], [8.418, 6.302, 0.175], [3.541, 2.675, 4.043], [1.653, 4.956, 7.145], [8.697, 1.445, 10.418], [0.672, 2.162, 5.641]], "In": [[4.825, 8.755, 7.091], [7.775, 9.252, 1.898], [5.729, 1.934, 1.746], [0.878, 2.285, 2.087], [6.811, 6.295, 7.82], [1.067, 2.049, 8.935], [7.972, 9.312, 8.917], [0.053, 10.192, 0.607], [6.834, 3.847, 4.767]], "O": [[9.879, 9.65, 2.476], [7.361, 2.57, 6.312], [8.1, 5.079, 6.386], [4.682, 1.879, 10.682], [9.128, 7.173, 4.609], [1.513, 3.195, 0.109], [7.156, 9.168, 4.041], [10.346, 3.725, 8.919], [0.223, 4.645, 3.727], [4.756, 3.735, 4.888], [7.362, 2.596, 0.408], [6.071, 5.869, 3.971], [9.541, 4.828, 0.814], [6.086, 7.79, 1.718], [3.668, 6.155, 3.272], [1.45, 0.222, 2.109], [5.122, 5.254, 6.992], [7.2, 7.532, 9.88], [2.433, 5.191, 5.483], [1.296, 7.386, 3.565], [4.194, 6.631, 0.429], [8.817, 7.869, 7.578], [2.434, 3.454, 2.792], [0.758, 8.751, 7.876], [4.783, 7.403, 8.757], [4.799, 1.725, 7.763], [2.508, 1.98, 5.371], [10.195, 3.47, 6.2], [1.5, 8.802, 0.214], [10.349, 0.81, 9.816], [7.148, 2.587, 3.131], [9.969, 9.704, 5.219], [6.538, 7.819, 6.427], [4.349, 9.553, 10.716], [0.146, 6.004, 6.776], [4.817, 3.942, 1.621], [5.267, 10.618, 5.759], [0.051, 1.596, 4.004], [1.897, 5.859, 8.878], [7.988, 1.822, 8.654], [3.796, 9.164, 3.103], [0.621, 0.958, 7.066], [6.022, 10.227, 8.617], [8.419, 10.196, 0.035], [2.277, 3.338, 7.735], [1.758, 9.904, 4.995], [8.055, 10.302, 6.988], [10.023, 6.593, 9.773], [1.564, 5.8, 1.094], [7.569, 4.761, 9.002], [4.441, 4.371, 9.532], [9.651, 2.071, 1.401], [7.046, 5.234, 1.088], [6.294, 10.652, 2.019], [8.784, 7.354, 1.751], [4.44, 1.261, 3.307], [8.441, 4.744, 3.654], [2.348, 0.621, 9.759], [3.762, 7.696, 5.615], [3.362, 10.03, 7.783]], "Sn": [[4.31, 0.412, 9.433], [5.378, 10.214, 3.741], [6.641, 0.971, 7.22], [1.832, 5.455, 3.009], [4.343, 5.762, 5.212], [9.77, 5.273, 5.187], [5.247, 5.877, 1.997], [8.252, 8.72, 5.701], [8.409, 3.607, 1.928], [0.487, 4.983, 10.378], [8.676, 3.538, 7.725]], "Zn": [[3.434, 0.734, 6.418], [10.304, 7.741, 2.892], [6.236, 3.996, 10.273], [4.254, 3.604, 7.69], [3.432, 3.404, 0.325], [2.006, 9.422, 9.193], [7.717, 6.628, 3.288], [2.91, 9.573, 1.378]]}}, "run_times": ["r²SCAN response to a field in our DFT code, 4 runs (99 to 101 atoms): 26 to 34 s each on one H100."]}